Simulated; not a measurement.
{"formula": "YIrGa3", "space_group": "P2_1/m", "property": "orbital make-up of the electronic states", "method": {"name": "r²SCAN, with Löwdin's projections of the states", "program": "our DFT code", "known_error": "In our tests on 61 crystals, our DFT code and VASP agreed within 0.05 eV on a centre and 1 point on a share nine times in ten, but another choice of orbitals often changes a share by 10 to 60% of itself, and typically moves a centre by 0.1 eV, or by 0.3 for an early metal's d and 0.7 for a metal's p."}, "notes": ["Our DFT code projects the states on free atoms' orbitals, made orthogonal by Löwdin's method, and our own script averages over energy, so counts and shares are approximate.", "A shell's centre is the mean energy of the middle 80% of its filled states, over all its element's atoms, and its marks are the means around their 10% and 90% points. Its count includes its share of the bonds, so a formally empty shell has one too.", "Energies are from the Fermi level, and states are counted down to −12 eV, or −17 for Y 4d, Ga 4s and Ga 4p. A shell may have gaps between its marks, so its centre is a mean and needn't be a level. Weight in a distant band can pull a mark far out, and the centre too.", "Densities of states are of both spins, and are converged to about 5%, except beside narrow peaks and in dips. Those at the Fermi level are averaged over about 0.1 eV, so beside a steep edge they take in its tail.", "The rest of the states lies in shells that aren't named, such as most elements' outer s, or in no orbital, as between the atoms. Most metals' empty p shells aren't projected on, so their neighbours' counts and shares take in part of that weight.", "The d shell of Y is wide enough to take in part of the neighbours' states, so its weight in the filled states and at the Fermi level can be too high.", "These states are calculated without spin–orbit coupling, which would split Ir 5d."], "caution": "The crystal's structure or ground state is in some doubt; see the notes after the results.", "structure": {"cell": {"a": 6.636, "b": 4.19, "c": 6.824, "beta": 104.8}, "sites": [["Y", "2e", 0.1763, 0.25, 0.2106], ["Ir", "2e", 0.7384, 0.25, 0.4421], ["Ga", "2e", 0.0964, 0.25, 0.6855], ["Ga", "2e", 0.4863, 0.25, 0.6586], ["Ga", "2e", 0.6621, 0.25, 0.066]], "relaxed_in": "r²SCAN", "starting_structure": "a calculated one from the Alexandria database"}, "values": {"filled_shells": {"Y 4d": {"electrons_per_atom": 2.1, "centre_eV": -2.43, "lower_mark_eV": -6.9, "upper_mark_eV": -0.3}, "Ir 5d": {"electrons_per_atom": 8.1, "centre_eV": -2.95, "lower_mark_eV": -5.2, "upper_mark_eV": -1.2}, "Ga 4s": {"electrons_per_atom": 1.1, "centre_eV": -6.72, "lower_mark_eV": -9.8, "upper_mark_eV": -2.4}, "Ga 4p": {"electrons_per_atom": 2.1, "centre_eV": -3.51, "lower_mark_eV": -8.0, "upper_mark_eV": -0.7}}, "states_at_the_fermi_level_per_eV_per_atom": 0.4, "mean_states_per_eV_per_atom_in_ranges_from_the_fermi_level": {"−1.5 to 0 eV": 0.54, "−0.3 to 0 eV": 0.42, "0 to 0.3 eV": 0.37, "0 to 1.5 eV": 0.34}, "shares_at_the_fermi_level_percent": {"Ga 4p": 37, "Y 4d": 30, "Ir 5d": 22, "Ga 4s": 7, "the rest": 5}, "states_at_the_fermi_level_per_eV_per_atom_of_its_element": {"Y 4d": 0.59, "Ir 5d": 0.43, "Ga 4s": 0.044, "Ga 4p": 0.24}}, "ground_state": {"method": "r²SCAN", "program": "our DFT code", "energy_above_hull_meV_per_atom": 116, "magnetic_order": "none"}, "notes_on_the_results": {"notes": ["Within 1.5 eV of the Fermi level the density of states, per eV and atom and averaged over about 0.1 eV, is highest (0.67) at −1.15 eV. Within 1.5 eV of the Fermi level it is lowest (0.25) at the upper end of that range.", "The remaining notes are on the crystal's structure and ground state.", "Another structure of this formula, one from Alexandria in space group Pm-3m, lies 73 meV per atom below the crystal."]}, "run_times": {"this_property": ["Our DFT code, r²SCAN single point with density of states (10 atoms, 324 k-points, 1,600-point k-mesh for the density of states): 67 s on 16 vCPUs (Intel Xeon)."]}}